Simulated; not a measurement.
{"formula": "GaF3", "space_group": "Cmcm", "property": "band gap under pressure", "method": {"name": "r²SCAN, from cells of slightly less and more volume with the shape and atoms relaxed, at 0 K", "program": "dft", "known_error": "In our tests of r²SCAN on nine mostly stiff crystals without moments, the gap's dE/d ln V was on average 1.0 eV from the measured one and its dE/dP 7 meV per GPa, though a soft crystal's error per GPa can be many times that."}, "notes": ["The remaining notes are on the crystal's structure and ground state.", "The gap of a halide in r²SCAN is typically 25 to 35% too narrow, by our tests."], "structure": {"cell": {"a": 7.204, "b": 12.325, "c": 7.284}, "sites": [["Ga", "4a", 0, 0, 0], ["Ga", "8d", 0.25, 0.25, 0], ["F", "4c", 0, 0.0413, 0.25], ["F", "8f", 0, 0.2841, 0.0512], ["F", "8g", 0.2098, 0.7163, 0.25], ["F", "16h", 0.1862, 0.104, 0.5468]], "relaxed_in": "r²SCAN", "starting_structure": "a calculated one from the Materials Cloud three-dimensional crystals database, as copied in the data set Massive Atomic Diversity"}, "values": {"gap_slope_with_pressure_meV_per_GPa": 141, "gap_slope_with_log_volume_eV": -6.55, "least_direct_gap_slope_with_log_volume_eV": -6.64, "hydrostatic_bulk_modulus_GPa": 46.4}, "measured": ["Measured on GaF3 (R-3c): bulk modulus 28 GPa (powder, angle-dispersive X-ray diffraction up to 10 GPa)."], "ground_state": {"method": "r²SCAN", "program": "dft", "energy_above_hull_meV_per_atom": 10, "band_gap_eV": 6.21, "magnetic_order": "none"}, "notes_on_the_results": {"notes": ["With 2% less and more volume (steps of 0.02 in ln V), and the shape and atoms relaxed, the pressure changes by +1.00 and −0.86 GPa, which is a bulk modulus of 46.4 GPa. Each 1% of volume changes a by 0.22%, b by 0.36% and c by 0.41%.", "The r²SCAN gap changes by +127 meV when squeezed and by −135 meV when stretched, so dE/d ln V is −6.55 eV and dE/dP is 141.1 meV per GPa.", "The least direct gap changes by +131 meV when squeezed and by −135 meV when stretched, so its dE/d ln V is −6.64 eV and its dE/dP is 143.0 meV per GPa.", "The remaining notes are on the crystal's structure and ground state.", "The crystal lies 10 meV per atom above another structure of this formula, a measured one (COD 8100893) in space group R-3c."]}, "run_times": {"this_property": ["r²SCAN relaxation in a fixed cell, 6 runs (24 atoms, 135 k-points): from 10 s (1 step) to 20 s (3 steps) on 16 vCPUs (AMD EPYC), summing to 94 s.", "r²SCAN single point with band energies, 3 runs (24 atoms, 36 k-points): from 8 s (bands at 37 k-points) to 9 s (bands at 36 k-points) on 16 vCPUs (AMD EPYC), summing to 25 s.", "Together these used 32 vCPU-minutes."]}}